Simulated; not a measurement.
{"formula": "Y2Ir2In", "space_group": "C2/c", "property": "electric field gradients and quadrupole couplings", "method": {"name": "r²SCAN", "program": "dft", "known_error": "These runs use's own PAW data, which differ from the ground state's."}, "notes": ["The gradients are for atoms at rest. Vzz is the tensor's principal value of largest size. A coupling is the size of eQVzz/h, for the isotope's tabulated quadrupole moment Q (Stone, IAEA, INDC(NDS)-0833, 2021).", "Spin–orbit coupling is left out, which can move the gradients at and beside Ir and In. In our tests it moved some heavy elements' by next to nothing, and Bi's in Bi₂Se₃ by over half."], "caution": "Some of these results are doubtful; see the notes after them.", "values": {"sites": {"Y": {"Vzz_1e21_V_per_m2": 6.4, "asymmetry": 0.78}, "Ir": {"Vzz_1e21_V_per_m2": -18.2, "asymmetry": 0.75, "Vzz_axis": "towards a neighbouring Ir", "isotope": "191Ir", "quadrupole_coupling_size_MHz": 358, "highest_NQR_line_MHz": 195}, "In": {"Vzz_1e21_V_per_m2": -14.8, "asymmetry": 0.04, "isotope": "115In", "quadrupole_coupling_size_MHz": 277, "highest_NQR_line_MHz": 46.1}}}, "structure": {"cell": {"a": 10.177, "b": 5.476, "c": 8.151, "beta": 107.16}, "sites": [["Y", "8f", 0.145, 0.1587, 0.1469], ["Ir", "8f", 0.1426, 0.3455, 0.5125], ["In", "4e", 0, 0.6523, 0.25]], "relaxed_in": "r²SCAN", "starting_structure": "a calculated one from the Alexandria database"}, "ground_state": {"method": "r²SCAN", "program": "dft", "energy_above_hull_meV_per_atom": 0, "magnetic_order": "none"}, "notes_on_the_results": {"notes": ["By Löwdin's projections in the DFT code, Ir's d orbitals hold 8.12 electrons, and dxy + dx²−y² − (dxz + dyz)/2 − dz² is +0.23, with z along the axis of Vzz. These counts move charge from anions to cations, so they compare only between sites with like neighbours, and to about 0.03 electron. A positive imbalance makes Vzz more positive, but uneven p orbitals, which aren't counted, often outweigh it.", "The gradient at Ir is less sure than the known error says.", "At Y and In, a coarser mesh of k-points may change the gradient by up to a quarter, or by 0.04 × 10²¹ V/m² where it is small."]}, "run_times": {"this_property": ["r²SCAN single point with electric field gradients (10 atoms, 1,920 k-points): 87 s on 16 vCPUs (Intel Xeon).", "r²SCAN single point with electric field gradients on a coarser k-mesh as a check (10 atoms, 1,008 k-points): 1.7 min on 4 vCPUs (Intel Xeon).", "r²SCAN single point (10 atoms, 405 k-points): 15 s on 16 vCPUs (AMD EPYC).", "Together these used 34 vCPU-minutes."]}}